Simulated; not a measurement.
{"material": "amorphous Ti₀.₅Y₀.₅O₁.₂₇N₀.₃₂ on 4H-SiC", "family": "amorphous insulators on GaN and silicon carbide", "design": {"channel": "4H-SiC", "host": "Y", "guest": "Ti", "share": 0.5, "nitrogen": 0.2}, "what": "one cell of amorphous Ti₀.₅Y₀.₅O₁.₂₇N₀.₃₂", "formula": "Ti20Y20N12O52", "method": "Quenched from the melt with the learned potential PET-MAD, which also gave the vibrations, and relaxed with its cell in r²SCAN (our DFT code). The gap with vibrations is from one snapshot, so its difference from the gap at rest is noisy. A gap is at Γ. It passes over one filled level for every 20 anions, and up to as many empty ones that are spread over fewer than ten atoms. The optical permittivity is from r²SCAN in VASP.", "check_against_measurements": {"summary": "Barriers for holes were compared with 18 photoemission values from three groups, mostly of simple oxides on GaN. A change of insulator within one group's values was 0.63 eV off, against 1.03 eV for predicting no change, but among the metal oxides alone it was hardly better than predicting no change. Barriers for electrons failed the same check (1.6 eV off, no better than no change), and oxynitrides, the interface's own dipole and the other properties are unchecked.", "properties": {"barrier for holes": {"bar": "missed, with an error in a change of 0.63 eV, where 0.5 was allowed and predicting no change gives 1.03", "least_change_taken_as_resolved": "0.65 eV"}}, "failed": {"barrier for electrons": "an error in a change of 1.63 eV, against a bar of 0.50 and 1.60 for predicting no change"}}, "known_limit": "Against 12 measured cases on GaN and SiC, ten of this method's conduction edges were within about 0.8 eV, as often high as low. MgO's was about 3 eV too low, and that of an oxide of Al and Ti 1.5 eV too high. So a change in the barrier for electrons between insulators was no better than predicting none.", "caveats": ["By our own rule, a cell is partly crystallised if its cations' strongest Bragg peak is over half a perfect crystal's. Glassy ones have 0.15 to 0.4 of it, and some lie between.", "The hybrid's gaps of these glasses can miss those of real films by about 2 eV either way. Silica's is 9.9 eV against a measured 8.9 (Afanas'ev and Stesmans, 2000), and MgO's barriers on GaN are 2.3 eV for holes and 0.1 for electrons, against a measured 1.2 and 2.8 (Supardan and colleagues, 2019)."], "quench_ps": 13.8, "partly_crystallised": false, "density_g_cm3": 4.537, "optical_permittivity_zz": 4.972, "gap_ev": {"r2scan": 2.913, "hse06": 3.898, "dielectric_dependent_pbe0": 4.239, "dielectric_dependent_pbe0_with_vibrations": 4.003}, "cations": {"Ti": {"anions_around": 5.35, "median_bond_angstrom": 1.955}, "Y": {"anions_around": 7.2, "median_bond_angstrom": 2.345}}, "largest_force_left_ev_angstrom": 0.031, "structure_from_learned_potential": {"lattice_angstrom": [[11.1, 0.0, 0.0], [0.0, 11.1, 0.0], [0.0, 0.0, 11.1]], "sites_fractional": [["O", 0.3531, 0.8508, 0.8906], ["O", 0.4045, 0.3141, 0.4384], ["O", 0.6674, 0.9293, 0.3517], ["O", 0.2192, 0.2178, 0.6381], ["O", 0.9437, 0.1236, 0.5849], ["O", 0.6205, 0.4604, 0.7993], ["Y", 0.964, 0.2049, 0.2824], ["Y", 0.1176, 0.4855, 0.8912], ["Y", 0.5388, 0.6722, 0.5028], ["O", 0.4236, 0.0879, 0.5737], ["Ti", 0.2083, 0.3442, 0.1176], ["O", 0.3586, 0.0541, 0.0925], ["N", 0.4711, 0.6348, 0.9077], ["Y", 0.6728, 0.5874, 0.9696], ["Y", 0.4642, 0.2193, 0.0154], ["O", 0.4613, 0.8614, 0.496], ["Ti", 0.2819, 0.2303, 0.7973], ["Y", 0.5121, 0.3223, 0.6042], ["O", 0.9176, 0.3297, 0.4262], ["O", 0.2212, 0.6814, 0.5008], ["Ti", 0.8291, 0.7103, 0.4903], ["Ti", 0.2639, 0.0949, 0.5195], ["Ti", 0.9067, 0.4933, 0.0866], ["O", 0.6959, 0.6661, 0.3804], ["N", 0.6103, 0.2252, 0.1652], ["N", 0.1206, 0.1915, 0.1331], ["Ti", 0.022, 0.8827, 0.2445], ["O", 0.6558, 0.18, 0.9216], ["O", 0.0036, 0.0143, 0.3373], ["N", 0.1422, 0.7301, 0.9568], ["Ti", 0.6549, 0.087, 0.7749], ["O", 0.9197, 0.8496, 0.1043], ["O", 0.0375, 0.3882, 0.0454], ["O", 0.704, 0.6981, 0.613], ["Y", 0.5341, 0.8462, 0.9842], ["O", 0.1628, 0.4357, 0.2736], ["Ti", 0.4636, 0.4574, 0.8546], ["N", 0.4349, 0.2933, 0.7954], ["O", 0.8889, 0.8112, 0.3507], ["Ti", 0.0509, 0.222, 0.9579], ["N", 0.2746, 0.5289, 0.7759], ["O", 0.1907, 0.4452, 0.514], ["O", 0.5806, 0.7019, 0.1167], ["Y", 0.8486, 0.9804, 0.4619], ["Ti", 0.7835, 0.2624, 0.5166], ["Ti", 0.2515, 0.3432, 0.3812], ["Ti", 0.9717, 0.7381, 0.9694], ["O", 0.3219, 0.7541, 0.1482], ["O", 0.9423, 0.8458, 0.8531], ["O", 0.7776, 0.4163, 0.9886], ["Y", 0.3913, 0.9273, 0.7056], ["O", 0.8839, 0.2103, 0.9539], ["Ti", 0.7578, 0.2612, 0.0836], ["Y", 0.2179, 0.9567, 0.9794], ["N", 0.8219, 0.1215, 0.1551], ["N", 0.9089, 0.577, 0.4651], ["O", 0.7208, 0.7719, 0.9282], ["O", 0.4933, 0.4192, 0.0118], ["O", 0.788, 0.5925, 0.1524], ["O", 0.4447, 0.5144, 0.5851], ["O", 0.1998, 0.9751, 0.606], ["O", 0.2505, 0.5278, 0.0694], ["Y", 0.0408, 0.3072, 0.5921], ["Ti", 0.676, 0.0779, 0.2396], ["O", 0.2912, 0.0217, 0.3622], ["O", 0.8569, 0.3649, 0.6374], ["O", 0.02, 0.6111, 0.1377], ["Y", 0.7656, 0.4798, 0.3391], ["O", 0.1261, 0.7522, 0.2834], ["Ti", 0.5335, 0.3021, 0.3158], ["Y", 0.7328, 0.7807, 0.2161], ["O", 0.3103, 0.074, 0.8343], ["Y", 0.3076, 0.807, 0.3558], ["O", 0.3644, 0.7258, 0.6846], ["O", 0.1493, 0.9541, 0.1636], ["O", 0.4238, 0.654, 0.3448], ["O", 0.9016, 0.8481, 0.6025], ["Y", 0.0096, 0.9881, 0.7086], ["O", 0.5432, 0.123, 0.359], ["N", 0.3356, 0.2725, 0.215], ["Ti", 0.5572, 0.9966, 0.469], ["O", 0.8529, 0.3629, 0.1942], ["Y", 0.8357, 0.0027, 0.9912], ["O", 0.0417, 0.3202, 0.805], ["O", 0.5649, 0.4506, 0.2585], ["O", 0.6753, 0.2215, 0.6657], ["O", 0.1596, 0.2122, 0.4105], ["O", 0.8089, 0.0278, 0.7908], ["Y", 0.4417, 0.578, 0.1627], ["Ti", 0.2938, 0.5727, 0.611], ["Y", 0.7471, 0.8335, 0.7425], ["Ti", 0.2587, 0.1077, 0.2138], ["O", 0.0639, 0.0627, 0.8977], ["Ti", 0.1814, 0.6733, 0.113], ["O", 0.6711, 0.9944, 0.5844], ["O", 0.6608, 0.9544, 0.1108], ["N", 0.2359, 0.2993, 0.9505], ["O", 0.9251, 0.5832, 0.9227], ["Y", 0.7842, 0.3311, 0.8081], ["Ti", 0.3311, 0.685, 0.846], ["O", 0.7819, 0.1441, 0.3829], ["Y", 0.088, 0.5838, 0.3917], ["N", 0.6535, 0.3429, 0.4488], ["N", 0.5715, 0.9481, 0.8036]]}, "structure_after_r2scan": {"lattice_angstrom": [[11.082, -0.131, 0.037], [-0.131, 11.132, -0.247], [0.037, -0.247, 11.089]], "sites_fractional": [["O", 0.3535, 0.8619, 0.8849], ["O", 0.4, 0.3033, 0.4342], ["O", 0.6735, 0.9373, 0.3472], ["O", 0.2409, 0.2263, 0.6254], ["O", 0.9688, 0.1072, 0.5898], ["O", 0.6158, 0.4745, 0.7995], ["Y", 0.9671, 0.2138, 0.2826], ["Y", 0.1297, 0.488, 0.9094], ["Y", 0.5317, 0.6687, 0.5128], ["O", 0.4343, 0.0912, 0.5711], ["Ti", 0.2076, 0.3384, 0.1248], ["O", 0.3613, 0.0589, 0.0823], ["N", 0.4647, 0.6477, 0.9071], ["Y", 0.6645, 0.5869, 0.9778], ["Y", 0.4621, 0.2338, 0.009], ["O", 0.4666, 0.8628, 0.4951], ["Ti", 0.2712, 0.2378, 0.7974], ["Y", 0.4988, 0.3082, 0.6026], ["O", 0.9251, 0.3328, 0.437], ["O", 0.2039, 0.6802, 0.5157], ["Ti", 0.8217, 0.7153, 0.4856], ["Ti", 0.2733, 0.0958, 0.5124], ["Ti", 0.9055, 0.4938, 0.0845], ["O", 0.6851, 0.6743, 0.3778], ["N", 0.6116, 0.226, 0.162], ["N", 0.1241, 0.182, 0.1289], ["Ti", 0.0216, 0.8795, 0.244], ["O", 0.6525, 0.186, 0.9104], ["O", 0.9991, 0.0187, 0.3261], ["N", 0.1519, 0.7271, 0.9563], ["Ti", 0.6637, 0.0784, 0.7644], ["O", 0.9231, 0.8469, 0.1017], ["O", 0.035, 0.3815, 0.045], ["O", 0.7006, 0.6957, 0.6116], ["Y", 0.5313, 0.8479, 0.9871], ["O", 0.1452, 0.4167, 0.2804], ["Ti", 0.4569, 0.4687, 0.8506], ["N", 0.4285, 0.3019, 0.7978], ["O", 0.888, 0.8143, 0.3498], ["Ti", 0.0501, 0.2191, 0.9575], ["N", 0.2718, 0.5347, 0.7758], ["O", 0.1866, 0.4432, 0.5163], ["O", 0.5745, 0.704, 0.122], ["Y", 0.8544, 0.9867, 0.4645], ["Ti", 0.7798, 0.2755, 0.5142], ["Ti", 0.2467, 0.339, 0.386], ["Ti", 0.9798, 0.7299, 0.9663], ["O", 0.3291, 0.7583, 0.1659], ["O", 0.9455, 0.8305, 0.8483], ["O", 0.7719, 0.4174, 0.9923], ["Y", 0.3932, 0.9322, 0.7013], ["O", 0.885, 0.2157, 0.9437], ["Ti", 0.7596, 0.2612, 0.0801], ["Y", 0.2133, 0.9623, 0.9756], ["N", 0.8244, 0.1273, 0.1504], ["N", 0.8959, 0.5814, 0.4568], ["O", 0.7176, 0.7707, 0.9341], ["O", 0.4934, 0.4371, 0.0095], ["O", 0.7876, 0.5954, 0.1519], ["O", 0.4372, 0.5058, 0.5866], ["O", 0.2123, 0.9699, 0.5902], ["O", 0.2474, 0.5332, 0.0888], ["Y", 0.0458, 0.2929, 0.5975], ["Ti", 0.6793, 0.081, 0.2358], ["O", 0.2992, 0.0217, 0.3554], ["O", 0.868, 0.3516, 0.6543], ["O", 0.0212, 0.6155, 0.1238], ["Y", 0.7516, 0.4874, 0.3314], ["O", 0.1232, 0.7466, 0.2888], ["Ti", 0.5288, 0.299, 0.3124], ["Y", 0.7323, 0.7852, 0.2143], ["O", 0.2881, 0.0778, 0.8219], ["Y", 0.2995, 0.8056, 0.3758], ["O", 0.3724, 0.7264, 0.677], ["O", 0.1552, 0.9408, 0.162], ["O", 0.402, 0.6432, 0.363], ["O", 0.8989, 0.8478, 0.5989], ["Y", 0.0187, 0.9739, 0.7088], ["O", 0.5485, 0.1247, 0.356], ["N", 0.3374, 0.2731, 0.215], ["Ti", 0.5626, 0.9989, 0.4658], ["O", 0.8535, 0.369, 0.1958], ["Y", 0.8475, 0.9987, 0.9884], ["O", 0.0868, 0.2963, 0.8049], ["O", 0.5568, 0.45, 0.2618], ["O", 0.6686, 0.2224, 0.6593], ["O", 0.1581, 0.2052, 0.4087], ["O", 0.8143, 0.0188, 0.79], ["Y", 0.4362, 0.5794, 0.1764], ["Ti", 0.2884, 0.5695, 0.6105], ["Y", 0.7524, 0.8228, 0.7496], ["Ti", 0.2637, 0.1049, 0.2089], ["O", 0.0483, 0.0503, 0.9087], ["Ti", 0.1876, 0.685, 0.1206], ["O", 0.676, 0.9993, 0.5818], ["O", 0.6638, 0.9548, 0.1111], ["N", 0.2486, 0.3055, 0.9621], ["O", 0.9329, 0.5734, 0.9173], ["Y", 0.7609, 0.3367, 0.8081], ["Ti", 0.3296, 0.695, 0.8403], ["O", 0.7877, 0.1501, 0.3883], ["Y", 0.0814, 0.5762, 0.3971], ["N", 0.6506, 0.3504, 0.4494], ["N", 0.5758, 0.9453, 0.7997]]}, "run_times": ["r²SCAN and HSE06 on the channel's crystal in our DFT code (8 atoms): 8 s on 16 vCPUs (Intel Xeon).", "melt, quench and vibrations of the glass with PET-MAD, 6 runs (104 atoms): 1,486 to 3,245 s each on 4 vCPUs (AMD EPYC).", "r²SCAN relaxation of the glass in our DFT code, 6 runs (104 atoms): 222 to 560 s each on 16 vCPUs (AMD EPYC).", "levels of the glass in our DFT code, once with HSE06 and twice with dielectric-dependent PBE0, 6 runs (104 atoms): 264 to 636 s each on 16 vCPUs (AMD EPYC, Intel Xeon).", "melt and quench of the insulator on the channel with PET-MAD, 10 runs (277 atoms): 1,412 to 1,787 s each on 16 vCPUs (AMD EPYC).", "r²SCAN relaxation of the stack in our DFT code, 10 runs (373 atoms): 237 to 452 s each on 16 vCPUs (AMD EPYC, Intel Xeon)."]}